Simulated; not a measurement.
{"formula": "CdCr2S4", "space_group": "Fd-3m", "property": "relaxed structure and ground state", "method": {"name": "optB86b-vdW", "program": "VASP 6.6.1", "in_general": "The crystal is relaxed with density functional theory in VASP, a plane-wave PAW code, using optB86b-vdW, a nonlocal van der Waals functional, with spin. DFT starts from a learned potential's guess (PET-MAD or PET-OMat) where that lies near the starting structure, and from the starting structure too where the guess goes far. A few collinear magnetic orders are tried wherever a moment survives, and the relaxation keeps the starting symmetry unless such an order lowers it. All this is at 0 K, for perfectly ordered crystals, without zero-point energy, spin–orbit coupling or a Hubbard U. VASP gives the energies, forces and stresses, and our own optimiser moves the atoms and the cell, with the stress corrected for the finite cutoff.", "caveats": ["This functional's exchange is a GGA's, which makes a magnetic insulator's gap far too narrow, or closes it. In our test rev-vdW-DF2 gave NiCl₂ 1.0 eV, where HSE06 gave 4.2."]}, "notes": ["This functional's exchange is a GGA's, which makes a magnetic insulator's gap far too narrow, or closes it. In our test rev-vdW-DF2 gave NiCl₂ 1.0 eV, where HSE06 gave 4.2."], "values": {"volume_Å3_per_atom": 19.17, "density_g_per_cm3": 4.26, "formation_energy_eV_per_atom": -0.752, "band_gap_eV": 0.4, "least_direct_gap_eV": 0.76, "magnetic_order": "ferromagnetic", "net_spin_moment_μB_per_formula_unit": 6.0, "largest_atomic_spin_moment_μB": 2.72}, "structure": {"origin_choice": 2, "cell": {"a": 10.24}, "sites": [["Cd", "8a", 0.125, 0.125, 0.125], ["Cr", "16d", 0.5, 0.5, 0.5], ["S", "32e", 0.2656, 0.2656, 0.2656]], "relaxed_in": "optB86b-vdW", "starting_structure": "a measured one from the Crystallography Open Database", "before_relaxation": {"space_group": "Fd-3m", "origin_choice": 2, "cell": {"a": 10.217}, "sites": [["Cd", "8a", 0.125, 0.125, 0.125], ["Cr", "16d", 0.5, 0.5, 0.5], ["S", "32e", 0.2643, 0.2643, 0.2643]]}}, "measured": ["Measured at an unlisted temperature: a = 10.217 Å (Physik (Berlin) 180, 244, 1992; COD 1541138). The relaxed volume is 0.7% larger. In the measured cell, the relaxed fractional coordinates put every atom within 0.03 Å of its measured place."], "notes_on_the_results": {"notes": ["Relaxed CdCr₂S₄: space group Fd-3m, 14 atoms in the primitive cell, 19.17 Å³ per atom, 4.26 g/cm³", "Neighbours: Cd has 4 S at 2.49 Å [CdS₄ tetrahedron]. Cr has 6 S at 2.41 Å [CrS₆ octahedron, angles 82 to 98°]. S has 3 Cr at 2.41 Å and 1 Cd at 2.49 Å. The shortest Cr–Cr distance is 3.62 Å.", "Formation energy: −0.752 eV per atom, from hcp Cd (space group P6_3/mmc), antiferromagnetic bcc Cr (space group Im-3m) and orthorhombic S₈ (space group Fddd).", "Magnetism: ferromagnetic, with a net moment of 6.00 μB per formula unit (μ₀M = 0.521 T). The moments within atomic spheres, whose radii are about 0.4 of each atom's shortest bond and so grow with it, are Cr 2.72, S −0.06 μB.", "This is the lowest state found from six collinear starts. On the structure relaxed from parallel spins, rougher runs with fewer k-points give the states these energies in meV per Cr, by the share of Cr–Cr pairs that are opposed: parallel, 0; 1/4 at 3.62 Å and half at 6.27 Å, +8.3; 1/3 at 3.62 Å and 2/3 at 6.27 Å, +10.1; 2/3 at 3.62 Å and 1/3 at 6.27 Å, +35. With each relaxed and with the full k-points, the best other state lies 6.7 meV per Cr higher. The gap depends on that small lead: on the k-points of the final runs in optB86b-vdW, the opposed order at +6.7 meV per Cr has a gap about 0.6 eV wider than this one's. The list leaves out further states, from +48 up.", "Band gap (optB86b-vdW): 0.40 eV, from the top of the valence bands at a point near k = (0.61, 0.61, 0) in the majority spin to the bottom of the conduction bands at Γ in the other. The least direct gap within one spin is 0.76 eV, at Γ. Here k is in the reciprocal axes of the conventional cell."]}, "run_times": {"this_calculation": ["VASP, optB86b-vdW single point, 6 runs (14 atoms): from 36 s (3×3×3 k-mesh, light settings) to 1.7 min (4×4×4 k-mesh, spin-polarised) on 16 vCPUs, summing to 5.8 min.", "VASP, optB86b-vdW single point, 4 runs (28 atoms, 32 k-points, spin-polarised): from 4.0 min to 6.6 min (both of those: light settings) on 32 vCPUs, summing to 20 min.", "The learned potential PET-OMat, finite-difference Hessian to precondition DFT's relaxation, 2 runs: 9 s (14 atoms) and 13 s (28 atoms) on 4 vCPUs.", "VASP, optB86b-vdW relaxation (14 atoms, 4×4×4 k-mesh, spin-polarised, 3 steps): 3.4 min on 16 vCPUs (AMD EPYC).", "VASP, optB86b-vdW relaxation (28 atoms, 16 k-points, spin-polarised, 4 steps): 8.3 min on 32 vCPUs (Intel Xeon).", "VASP, optB86b-vdW single point with band energies (14 atoms, 4×4×4 k-mesh, bands at 43 k-points, spin-polarised): 5.8 min on 16 vCPUs (AMD EPYC).", "Together these used 19 vCPU-hours."]}}